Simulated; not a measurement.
{"formula": "CuCr2O6", "space_group": "P-1", "property": "phonon spectrum", "method": {"name": "harmonic phonons by finite displacements in r²SCAN+U", "program": "Our DFT code for the forces and phonopy 4.13 for the interpolation, with our own scripts for the force constants and sums", "known_error": "In our tests of r²SCAN, 11 of 136 crystals with a measured structure had an imaginary mode, and in 7 crystals whose lowest mode was at 20i to 73i cm⁻¹, VASP's lay within 9 cm⁻¹ of it."}, "notes": ["The force constants are from frozen waves at 8 distinct wavevectors, on a superlattice that is at least 7 Å across.", "The LO–TO splitting is from Born charges and ε∞ found by perturbation theory in our DFT code with PBEsol+U, on the crystal as relaxed in PBEsol+U, with a U of 2.8 eV on Cr and 7 eV on Cu, so the longitudinal modes and the highest frequency are less sure than the rest.", "The optical frequencies at Γ are without the shift of the longitudinal modes.", "The zone's boundary is listed only where a wave doubles the cell.", "The forces are those of its calculated ferrimagnetic order at 0 K.", "The dispersion's lines are in the reciprocal axes of the conventional cell, and run from Γ up to the wave that doubles the primitive cell. A point with * is interpolated, which is least sure for the lowest branches, and can make a real mode imaginary. At ζ = 0 the longitudinal modes have their shift for that direction. On a superlattice under 10 Å across, a low mode with * can be off by half or more, as one was in our test of HfVGe.", "A negative frequency is an imaginary one.", "Wavevectors q are in the reciprocal axes of the conventional cell.", "The remaining notes are on the crystal's structure and ground state.", "r²SCAN binds monovalent Cu in oxides too weakly against divalent Cu and the metal, by about 0.1 eV for each Cu atom in our test against measurement. So it makes Cu₂O unstable against CuO and Cu, though the real one is stable.", "A non-collinear magnetic order, of which none was calculated, may be lower.", "r²SCAN+U can choose the wrong magnetic order, or give one to a crystal that really has none."], "caution": "Some of these results are doubtful; see the notes after them.", "values": {"has_imaginary_modes": true, "most_imaginary_frequency_cm-1": -42, "most_imaginary_at": "q = (1/2, 1/2, 0)", "highest_frequency_cm-1": 989, "optical_frequencies_at_gamma_cm-1": [110, 128, 195, 200, 204, 220, 260, 280, 290, 296, 327, 358, 380, 411, 442, 442, 496, 607, 651, 716, 795, 823, 919, 928], "highest_longitudinal_frequency_at_gamma_cm-1": 989, "frequencies_at_zone_boundary_cm-1": {"q = (1/2, 1/2, 0)": [-42, 105, 112, 137, 142, 172, 221, 223, 251, 263, 317, 320, 349, 353, 375, 392, 408, 438, 444, 572, 580, 718, 727, 785, 827, 925, 928], "q = (1/2, 1/2, 1/2)": [27, 103, 117, 155, 175, 188, 200, 210, 233, 267, 311, 316, 338, 350, 383, 395, 399, 422, 461, 564, 585, 724, 725, 786, 831, 925, 929], "q = (1/2, 0, 1/2)": [43, 85, 102, 126, 158, 168, 208, 219, 264, 277, 320, 330, 342, 349, 383, 385, 403, 425, 441, 574, 582, 720, 734, 784, 829, 913, 927], "q = (1/2, 0, 0)": [50, 98, 99, 133, 145, 170, 222, 246, 247, 263, 316, 317, 335, 366, 376, 382, 382, 435, 470, 568, 585, 722, 727, 789, 826, 917, 922], "q = (0, 1/2, 1/2)": [62, 78, 98, 110, 157, 158, 177, 194, 234, 260, 283, 285, 287, 334, 357, 367, 420, 426, 453, 498, 606, 658, 717, 801, 844, 934, 973], "q = (0, 0, 1/2)": [68, 72, 92, 97, 135, 146, 168, 203, 222, 255, 276, 297, 307, 357, 380, 383, 395, 399, 458, 496, 606, 677, 716, 823, 825, 923, 932], "q = (0, 1/2, 0)": [73, 97, 105, 122, 141, 154, 174, 207, 214, 251, 284, 290, 296, 311, 372, 380, 402, 432, 468, 497, 605, 648, 716, 815, 819, 938, 969]}, "dispersion_cm-1": {"(ζ, 0, 0)": {"ζ = 0": [0, 0, 0, 110, 128, 195, 200, 204, 220, 260, 280, 296, 297, 327, 358, 380, 412, 442, 449, 607, 622, 651, 716, 795, 823, 920, 928], "ζ = 1/4*": [47, 66, 101, 127, 166, 167, 198, 217, 253, 270, 283, 309, 330, 340, 350, 399, 400, 424, 458, 576, 609, 678, 738, 791, 825, 921, 922], "ζ = 1/2": [50, 98, 99, 133, 145, 170, 222, 246, 247, 263, 316, 317, 335, 366, 376, 382, 382, 435, 470, 568, 585, 722, 727, 789, 826, 917, 922]}, "(0, ζ, 0)": {"ζ = 0": [0, 0, 0, 114, 128, 195, 200, 204, 238, 261, 280, 290, 296, 327, 358, 380, 411, 442, 442, 496, 607, 652, 716, 816, 823, 928, 968], "ζ = 1/4*": [44, 54, 73, 109, 145, 171, 200, 202, 232, 247, 284, 285, 299, 323, 364, 379, 410, 431, 460, 497, 606, 650, 716, 816, 821, 933, 969], "ζ = 1/2": [73, 97, 105, 122, 141, 154, 174, 207, 214, 251, 284, 290, 296, 311, 372, 380, 402, 432, 468, 497, 605, 648, 716, 815, 819, 938, 969]}, "(0, 0, ζ)": {"ζ = 0": [0, 0, 0, 112, 128, 195, 204, 204, 220, 262, 280, 291, 296, 327, 362, 380, 411, 442, 442, 496, 607, 668, 716, 823, 828, 927, 928], "ζ = 1/4*": [38, 50, 62, 106, 129, 167, 185, 219, 221, 251, 278, 295, 304, 340, 370, 380, 407, 417, 455, 496, 607, 673, 716, 823, 827, 925, 931], "ζ = 1/2": [68, 72, 92, 97, 135, 146, 168, 203, 222, 255, 276, 297, 307, 357, 380, 383, 395, 399, 458, 496, 606, 677, 716, 823, 825, 923, 932]}}, "density_of_states": {"bin_width_cm-1": 50, "percent_of_modes": [2, 6, 9, 8, 7, 9, 9, 10, 7, 3, 2, 3, 3, 2, 5, 3, 5, 0, 6, 1], "percent_imaginary": 0.2}, "mean_frequency_cm-1": null, "zero_point_energy_meV_per_atom": null, "vibrational_entropy_J_per_K_mol_atoms": null, "isochoric_heat_capacity_J_per_K_mol_atoms": null}, "structure": {"cell": {"a": 3.662, "b": 4.996, "c": 6.368, "alpha": 78.21, "beta": 86.43, "gamma": 73.92}, "sites": [["Cu", "1a", 0, 0, 0], ["Cr", "2i", 0.2128, 0.529, 0.6783], ["O", "2i", 0.0969, 0.8363, 0.7451], ["O", "2i", 0.2572, 0.5134, 0.3852], ["O", "2i", 0.3102, 0.2513, 0.8837]], "relaxed_in": "r²SCAN+U (U = 1 eV on Cr)", "starting_structure": "a guess, made by putting other elements into another crystal's structure, and relaxing or resizing it with learned potentials"}, "ground_state": {"method": "r²SCAN+U", "program": "our DFT code", "energy_above_hull_meV_per_atom": 75, "magnetic_order": "ferrimagnetic", "kind_of_order_is_decided_in_this_method": false}, "notes_on_the_results": {"notes": ["There are imaginary modes at 1 of the 8 wavevectors that were calculated. The lowest calculated mode is 42i cm⁻¹ at q = (1/2, 1/2, 0). It has 59% of its kinetic energy on Cu and 38% on O. Cu moves furthest. So the crystal would distort at 0 K, unless zero-point motion prevents it. Heat can make such a structure stable, which harmonic phonons can't show.", "The sums over the modes don't count as values, since they need every mode to be real. With every imaginary mode, which is 0.2% of all, taken as a real one of the same size, the sums over the zone give a mean frequency of 405 cm⁻¹, a zero-point energy of 75.4 meV per atom, and at 298 K an entropy of 18.7 and a heat capacity of 17.9 J/(K·mol of atoms). The lowest gap in the spectrum runs from 470 to 495 cm⁻¹.", "The remaining notes are on the crystal's structure and ground state.", "The magnetic order is undecided, since the lowest states are too close to rank with confidence.", "The gap depends on the order: in r²SCAN+U and on the same k-points, another state, with opposed spins and no net moment, has a gap that is 0.11 eV wider.", "The crystal has moments on Cu, which has no U, and in our tests on such compounds the gap in r²SCAN+U was typically a third of HSE06's."]}, "run_times": {"this_property": ["Our DFT code, r²SCAN+U single point, 136 runs (spin-polarised): from 23 s (9 atoms, 576 k-points) to 1.7 min (18 atoms, 288 k-points) on 16 vCPUs (AMD EPYC), summing to 2.3 h.", "Our DFT code, PBEsol+U single point, 4 runs (9 atoms, spin-polarised): from 9 s (60 k-points, light settings) to 15 s (105 k-points) on 4 vCPUs (AMD EPYC), summing to 48 s.", "Our DFT code, PBEsol+U single point, 2 runs (9 atoms, spin-polarised): 12 s (350 k-points) and 16 s (480 k-points) on 16 vCPUs (AMD EPYC).", "Our DFT code, PBEsol+U search for the lowest filling of the orbitals, 2 runs (9 atoms, 24 k-points, spin-polarised, light settings): 6 to 17 s each on 4 vCPUs (AMD EPYC).", "Our DFT code, PBEsol+U relaxation (9 atoms, 160 k-points, spin-polarised, 8 steps): 20 s on 16 vCPUs (AMD EPYC).", "Our DFT code, PBEsol+U single point with band energies, 3 runs (9 atoms, 350 k-points, spin-polarised): from 12 s (bands at 67 k-points) to 25 s (bands at 593 k-points) on 16 vCPUs (AMD EPYC), summing to 49 s.", "Our DFT code, PBEsol+U DFPT permittivity and Born charges with their ground state (9 atoms, 350 k-points, further k-points of its own for the field's response, spin-polarised): 91 s on 16 vCPUs (AMD EPYC).", "phonopy, phonon spectrum and thermal properties from given force constants (9 atoms): 4 s on 4 vCPUs (AMD EPYC).", "phonopy, phonon density of states from given force constants (9 atoms): 3 s on 4 vCPUs (AMD EPYC).", "phonopy, phonon dispersion from given force constants (9 atoms): 2 s on 4 vCPUs (AMD EPYC).", "Together these used 38 vCPU-hours."]}}